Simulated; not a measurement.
{"formula": "V3MoRh6", "space_group": "P2_1/m", "property": "magnetic ground state among collinear orders", "method": {"name": "r²SCAN", "program": "dft", "known_error": "On metals of V to Ni other than oxides and halides in our tests, it told rightly whether a magnet has a net moment or is an antiferromagnet in 82 of 96, made strong magnets' net moments 14% too large on average, and gave moments to 13 of 22 that have no magnetic order. Its competing phases and elements may have used any of our builds. Put on one zero, their energies agreed within 0.13 meV per atom in nine of ten, but about one magnetic run in fifty ended in another state."}, "notes": ["The moments are spins alone, and a site's is that within a sphere whose radius is about 0.4 of its atom's shortest bond.", "A label such as V1 counts that element's sites, in the structure's order.", "Plain r²SCAN's moments in the antiferromagnetic metals that we tested were about right where the measured ones are large, but 1 to 2 μB too high where those are about 2 μB or less. Plain r²SCAN also gives moments, small or large, to many metals that have no magnetic order."], "caution": "Some of these results are doubtful; see the notes after them.", "values": {"magnetic_order": "antiferromagnetic", "kind_of_order_is_decided_in_this_method": true, "net_moment_μB_per_formula_unit": 0.0, "site_moments_μB": {"V1": [1.0, -1.0], "V2": [0.11, -0.11], "V3": [1.0, -1.0], "Mo": [0.06, -0.06], "Rh1": [0.05, -0.05], "Rh2": [0.07, -0.07], "Rh3": [0.07, -0.07], "Rh4": [0.08, -0.08], "Rh6": [0.06, -0.06]}, "list_of_orders": [{"order": "spins opposed in none of the V1–V3 pairs at 2.72 Å, all of the V1–V2 pairs at 3.74 Å, none of the V3–V3 pairs at 3.75 Å, all of the V1–V1 pairs at 4.63 Å, all of the V1–V3 pairs at 5.39 Å and all at 5.41 Å", "energy_meV_per_magnetic_atom": -12.5}, {"order": "the ground state's order (spins opposed in none of the V1–V3 pairs at 2.72 Å, none of the V3–V3 pairs at 3.75 Å, none of the V1–V1 pairs at 4.63 Å, all of the V1–V3 pairs at 5.39 Å and none at 5.41 Å)", "energy_meV_per_magnetic_atom": -11.4}, {"order": "spins opposed in none of the V1–V3 pairs at 2.72 Å, none of the V1–V2 pairs at 3.74 Å, all of the V3–V3 pairs at 3.75 Å, none of the V1–V1 pairs at 4.63 Å, all of the V1–V3 pairs at 5.39 Å and none at 5.41 Å", "energy_meV_per_magnetic_atom": -10.8}, {"order": "parallel spins", "energy_meV_per_magnetic_atom": 0}, {"order": "spins opposed in all of the V1–V3 pairs at 2.72 Å, none of the V3–V3 pairs at 3.75 Å, none of the V1–V1 pairs at 4.63 Å, all of the V1–V3 pairs at 5.39 Å and all at 5.41 Å (0.4 μB on only 2/3 of the V)", "energy_meV_per_magnetic_atom": 68}]}, "structure": {"cell": {"a": 7.178, "b": 4.313, "c": 9.392, "beta": 109.24}, "sites": [["V", "2e", 0.0871, 0.25, 0.2308], ["V", "2e", 0.3031, 0.25, 0.0296], ["V", "2e", 0.6956, 0.25, 0.6287], ["Mo", "2e", 0.8994, 0.25, 0.4319], ["Rh", "2e", 0.0945, 0.25, 0.735], ["Rh", "2e", 0.3009, 0.25, 0.5307], ["Rh", "2e", 0.4869, 0.25, 0.3247], ["Rh", "2e", 0.4972, 0.25, 0.8331], ["Rh", "2e", 0.6968, 0.25, 0.1287], ["Rh", "2e", 0.8911, 0.25, 0.9293]], "relaxed_in": "r²SCAN", "starting_structure": "a calculated one from the Alexandria database"}, "ground_state": {"method": "r²SCAN", "program": "dft", "energy_above_hull_meV_per_atom": 30}, "notes_on_the_results": {"notes": ["By their coarse meshes of k-points, the list's energies can be several meV off.", "Spins are parallel out to 4.72 Å, and opposed in all of the V1–V3 pairs at 5.37 Å and in none at 5.42 Å.", "This is the lowest state found from 44 collinear starts. The list's distances and energies, per magnetic atom, are from rougher runs with fewer k-points, on the structure relaxed from parallel spins. With the two compared states relaxed and with the full k-points, this state lies 13.3 meV per magnetic atom below parallel spins. The order that is lowest in the list ends 1.7 meV per magnetic atom above this one. The list leaves out further states, from −7.1 up. The atoms that count as magnetic here are 2/3 of the V."]}}